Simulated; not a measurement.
{"formula": "Cs2TcClF5", "space_group": "I4mm", "property": "magnetic ground state among collinear orders", "method": {"name": "r²SCAN", "program": "dft", "known_error": "On insulators without a U in our tests, it told rightly whether a magnet has a net moment or is an antiferromagnet in 124 of 135, missed measured ordered moments by 0.4 μB on average, and gave an order to 9 of 22 that really have none. Its competing phases and elements may have used any of our builds. Put on one zero, their energies agreed within 0.13 meV per atom in nine of ten, but about one magnetic run in fifty ended in another state."}, "notes": ["The moments are spins alone, and a site's is that within a sphere whose radius is about 0.4 of its atom's shortest bond. That holds only a third to three quarters of a 4d or 5d ion's spin.", "A label such as F1 counts that element's sites, in the structure's order."], "caution": "Some of these results are doubtful; see the notes after them.", "values": {"magnetic_order": "antiferromagnetic", "kind_of_order_is_decided_in_this_method": true, "net_moment_μB_per_formula_unit": 0.0, "site_moments_μB": {"Tc": [1.69, -1.69], "Cl": [0.04, -0.04], "F1": [0.07, -0.07], "F2": [0.07, -0.07]}, "list_of_orders": [{"order": "the ground state's order (spins opposed in all of the Tc–Tc pairs at 6.48 Å and none at 6.86 Å)", "energy_meV_per_magnetic_atom": -0.7}, {"order": "spins opposed in half of the Tc–Tc pairs at 6.48 Å and all at 6.86 Å", "energy_meV_per_magnetic_atom": -0.4}, {"order": "spins opposed in half of the Tc–Tc pairs at 6.48 Å and half at 6.86 Å", "energy_meV_per_magnetic_atom": -0.4}, {"order": "parallel spins", "energy_meV_per_magnetic_atom": 0}]}, "structure": {"cell": {"a": 6.862, "c": 8.594}, "sites": [["Cs", "4b", 0, 0.5, 0], ["Tc", "2a", 0, 0, 0.2448], ["Cl", "2a", 0, 0, 0.9697], ["F", "2a", 0, 0, 0.4697], ["F", "8c", 0.2005, 0.2005, 0.2476]], "relaxed_in": "r²SCAN", "starting_structure": "a calculated one from the Alexandria database"}, "ground_state": {"method": "r²SCAN", "program": "dft", "energy_above_hull_meV_per_atom": 27}, "notes_on_the_results": {"notes": ["By their coarse meshes of k-points, the list's energies can be several meV off.", "The lowest orders that were compared lie within 1 meV per magnetic atom of each other, so in this method the crystal would order only below about 10 K, if at all, unless other pairs of spins couple more strongly.", "Spins are opposed in all of the Tc–Tc pairs at 6.48 Å and in none at 6.86 Å. The spins form alternating (001) layers, 4.3 Å apart. With its spins parallel, the net moment is 3.00 μB per formula unit, which counts the spin outside the spheres too.", "This is the lowest state found from five collinear starts. The list's distances and energies, per Tc, are from rougher runs with fewer k-points, on the structure relaxed from parallel spins. With the full k-points, and relaxed only where that promised a gain, this state lies 0.7 meV per Tc below parallel spins. Relaxing this order promised next to no gain, so its structure is the one to which the parallel start relaxed. The list leaves out the state without moments, which lies at +2053.", "Without a U, the gap in r²SCAN of a compound with moments on an open d shell can be several times too narrow."]}}